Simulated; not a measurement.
{"film": "amorphous Nb₂O₅", "guest": "W", "charge": "0", "method": "Plane-wave PAW DFT in our DFT code, at Γ, in fixed periodic cells with one added atom of the guest. Many starts were proposed by a learned potential, and r²SCAN found every structure here, with a cutoff of 330 eV, coarse grids and a held total spin. Energies are single points at those structures, with a free spin and the program's search for lower electronic states, in r²SCAN, r²SCAN+rVV10 and PBEsol at 570 eV, and in HSE06 and DD-PBE0 at 510 eV. (The cutoffs are smooth, and the program's warnings quote their upper ends, 10% higher.) Another method may prefer another site, spin or path than r²SCAN's. DD-PBE0 is PBE0 with 1/ε∞ of exact exchange, here 0.21. A full shell with a wide gap was tested for a magnetic state only in r²SCAN. There is no spin–orbit coupling, and no thermal or zero-point term. A cell's highest filled and lowest empty Kohn–Sham levels are given where they lie at the guest, shifted for its images, which can put them outside the gap.", "cells": "The film is modelled by 6 periodic cells, with no surface, which were chosen from 8 for a low energy and a wide gap. First the learned potential PET-MAD-S 1.6 quenched them from the melt at a median rate of about 60 K/ps, with springs to keep hot anions from pairing. r²SCAN, in an earlier build of our DFT code, then aged each by keeping whichever of over 100 local disturbances lowered it, and r²SCAN+rVV10 relaxed it to zero stress. This record uses 2 of them.", "check_against_measurements": "This film and charge haven't been checked. In the method's main check, which it missed, singly charged ions' barriers in SiO₂ and As₂Se₃ were about a quarter too low. Six looser comparisons were from 56% too low to 31% too high, and four disputed or doubtful measurements were missed by factors of 2 to 9.", "known_errors": "Cells' barriers scatter by a median 21% of their mean. A missed chain leaves a barrier too high, and a missed site too low. Searched twice as hard from another seed, 11 barriers under 2.8 eV moved by a mean of 7% (37% at worst). Higher ones are usually too high: 11 moved by a mean of 12% (39% at worst), mostly downwards. The RPA, at r²SCAN's structures, differed from 113 full shells' barriers by a mean of 4%, and VASP's r²SCAN from 14 barriers by 1%. In cells four times as large, 9 barriers at charge +1 moved by a mean of 1.4%, and 3 other saddles weren't found again. Real films have rarer and deeper traps, and other defects, than a few small cells do.", "film_alone": {"atoms_in_a_cell": {"Nb": 30, "O": 75}, "density_g_per_cm3": 4.68, "r²SCAN_permittivity_at_Γ_as_a_median_of_three_cells": {"static": 28.26, "optical": 4.8}, "gap_at_Γ_eV": {"r²SCAN": 3.12, "r²SCAN+rVV10": 3.12, "PBEsol": 2.72, "HSE06": 4.12, "DD-PBE0": 4.53}}, "definitions": "A cell's barrier is the highest top on the lowest chain of hops found that takes the guest from its lowest site to a site at least 10 Å away, and counts from the lowest site. The search, in r²SCAN, pulled the guest from the low sites in many directions, ran elastic bands between some of them, converged the saddles that mattered, and relaxed to both sides of each. The other methods were run only at the first site and r²SCAN's one or two highest tops, so they can miss their own highest. It's that atom's own barrier, with no field and no other defect. The charge is the whole cell's, and the barrier has no correction for its images. The film's strain energy is that of its atoms as they stand, with the guest taken away, over the untouched film. Its lasting change compares the last site with the first, each emptied and relaxed. Two of the film's atoms count as bonded up to 0.33 Å over their covalent radii's sum, unless both are Si, Ge, B or P and they share two or more N, O or C neighbours. A bond is listed as broken or made only if their distance also changes by over 0.5 Å, and a metal's contacts with metals, Si or Ge aren't listed.", "this_charge's_mean_energy_over_the_stablest_at_mid-gap_eV": {"r²SCAN": 7.61, "HSE06": 9.11}, "mean_barrier_eV": {"r²SCAN": 2.97, "r²SCAN+rVV10": 2.93, "PBEsol": 2.94, "HSE06": 2.89, "DD-PBE0": 2.87}, "methods_spread_percent_of_r²SCAN's": 3, "methods_agree_on_the_cells'_order": false, "rates": {"about": "log₁₀ of the rate a second of such a move, from each method's mean barrier, with an assumed prefactor of 10¹³ a second, no field, and the film and the charge unchanged. An error of 0.2 eV is 1.5 powers of ten at 400 °C.", "100 °C": {"r²SCAN": -27.1, "r²SCAN+rVV10": -26.6, "PBEsol": -26.7, "HSE06": -26.0, "DD-PBE0": -25.8, "r²SCAN's_slowest_and_fastest_cells": [-28.1, -26.1]}, "400 °C": {"r²SCAN": -9.2, "r²SCAN+rVV10": -8.9, "PBEsol": -9.0, "HSE06": -8.6, "DD-PBE0": -8.5, "r²SCAN's_slowest_and_fastest_cells": [-9.8, -8.7]}}, "by_cell": {"cell 1": {"search": "6 paths that a learned potential proposed, 267 pulls and 15 bands met 243 sites and 42 converged saddles, in 15,509 force calls, of which the last 5,256 gained little or nothing.", "barrier_eV": {"r²SCAN": 2.89, "r²SCAN+rVV10": 2.85, "PBEsol": 2.8, "HSE06": 3.12, "DD-PBE0": 3.06}, "r²SCAN": {"lowest_site": {"film's_bonds_changed": {"broken": {"Nb–O": 2}, "made": {"Nb–O": 1}}, "guest's_Bader_charge_e": 1.85, "cell's_moment_μB": 0, "highest_filled_level": {"over_the_film's_valence_edge_eV": 2.46, "share_on_the_guest": 0.24}, "film's_strain_energy_eV": 4.48}, "highest_top": {"distance_from_the_lowest_site_Å": 10.3, "film's_bonds_changed_since_then": {"broken": {"Nb–O": 12}, "made": {"Nb–O": 13}}, "neighbours_Å": "O 1.89, O 1.93, O 1.99, O 2.08, O 2.09, O 2.73", "guest's_Bader_charge_e": 2.24, "cell's_moment_μB": 0, "highest_filled_level": {"over_the_film's_valence_edge_eV": 2.4, "share_on_the_guest": 0.3}, "film's_strain_energy_eV": 9.16, "atoms_within_3.6_Å_of_the_guest_xyz": "O 0.52 -1.41 1.14; O 0.19 -0.99 -1.64; O -0.52 1.73 0.83; O 1.89 0.79 -0.35; O -2.00 -0.45 0.39; Nb 2.41 -0.96 0.42; Nb -1.67 -1.67 -1.25; O 0.01 1.46 -2.30; O 1.62 0.82 2.28; O 2.46 -2.15 -0.92; Nb 0.80 2.66 1.97; O -2.10 -0.72 -2.71; Nb -0.25 -0.08 -3.58"}, "hops": [{"top_eV": 2.2, "top_is": "the highest point of a pull or a band, as no saddle converged", "next_site_eV": 1.11, "guest_moves_Å": 1.1, "film's_largest_move_Å": 0.8}, {"top_eV": 2.12, "top_is": "the highest point of a pull or a band, as no saddle converged", "next_site_eV": 0.92, "neighbours_there_Å": "O 1.89, O 2.00, O 2.02, O 2.04, O 2.15", "guest_moves_Å": 2.1, "film's_largest_move_Å": 0.8, "lesser_sites_passed": 2}, {"top_eV": 2.75, "neighbours_at_the_top_Å": "O 2.01, O 2.08, O 2.09, O 2.11, O 2.15, O 2.23, O 2.70", "next_site_eV": 1.25, "neighbours_there_Å": "O 2.04, O 2.05, O 2.06, O 2.13, O 2.13, O 2.39", "guest_moves_Å": 2.9, "film's_largest_move_Å": 1.5, "lesser_sites_passed": 5}, {"top_eV": 2.76, "next_site_eV": 1.83, "neighbours_there_Å": "O 1.86, O 1.92, O 2.00, O 2.11, O 2.13, O 2.29", "guest_moves_Å": 2.0, "film's_largest_move_Å": 1.7, "lesser_sites_passed": 3}, {"top_eV": 2.62, "next_site_eV": 1.43, "guest_moves_Å": 2.6, "film's_largest_move_Å": 1.1, "lesser_sites_passed": 2}, {"top_eV": 2.89, "neighbours_at_the_top_Å": "O 1.89, O 1.93, O 1.99, O 2.08, O 2.09, O 2.73", "next_site_eV": 2.34, "neighbours_there_Å": "O 1.87, O 1.97, O 2.02, O 2.05, O 2.09, O 2.19, O 2.21", "guest_moves_Å": 3.3, "film's_largest_move_Å": 1.8, "lesser_sites_passed": 6}], "film's_bonds_changed_at_the_end": {"broken": {"Nb–O": 14}, "made": {"Nb–O": 14}}, "lasting_change_in_the_film_eV": 0.5}}}, "doubts": ["Some of these results are doubtful; see the notes after them."], "notes_on_the_results": {"doubts": ["At the highest top in cell 1, in r²SCAN, r²SCAN+rVV10, PBEsol, HSE06 and DD-PBE0, an electron lies in the film, away from the guest.", "In cell 1 the guest leaves the film damaged, so a lower way probably exists, which may be a collective one.", "At the lowest site in cell 2, in r²SCAN, r²SCAN+rVV10, PBEsol, HSE06 and DD-PBE0, an electron lies in the film, away from the guest.", "At the lowest site in cell 2, the state in HSE06 and DD-PBE0 has opposite spins on different atoms, but the structure was found without spin.", "At the lowest site in cell 2, the program questions the state or energy in HSE06 and DD-PBE0 (gap_may_close).", "In cell 2 the guest leaves the film damaged, so a lower way probably exists, which may be a collective one."]}, "run_times": ["further relaxations at one charge, in r²SCAN at the searches' cutoff, in our DFT code, 2 runs (106 atoms): 147 to 152 s each on one H100.", "a stretch of the search for hops, in r²SCAN at the searches' cutoff, in our DFT code, 4 runs (106 atoms): 452 to 1,499 s each on one H100.", "searches for saddles and their ends with a learned potential, and not DFT, 4 runs (106 atoms): 400 to 714 s each on one shared H100.", "saddles from proposed paths, in r²SCAN at the searches' cutoff, in our DFT code, 2 runs (106 atoms): 228 to 236 s each on one H100.", "single points in r²SCAN, with the search for lower states, in our DFT code, 8 runs (105 to 106 atoms): 215 to 3,574 s each on 8 vCPUs (AMD EPYC 9755).", "single points in r²SCAN, then r²SCAN+rVV10, then PBEsol, with the search for lower states, in our DFT code, 5 runs (106 atoms): 453 to 1,458 s each on 8 vCPUs (AMD EPYC 9755).", "single points in HSE06, then DD-PBE0, with the search for lower states, in our DFT code, 5 runs (106 atoms): 54 to 120 s each on one H100.", "relaxations of the film with the guest taken out, in r²SCAN at the searches' cutoff, in our DFT code, 2 runs (105 atoms): 546 to 696 s each on 4 vCPUs (AMD EPYC 9755).", "bands that could complete a lower chain, in r²SCAN at the searches' cutoff, in our DFT code (106 atoms): 90 s on one H100."]}